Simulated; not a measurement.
{"series": "H at one Ge vacancy (at Ge99, a vacancy of Ge) in a stack of Si₀.₅Ge₀.₅ on Si(001), by the number of passivating atoms", "what_changes": "the number of passivating atoms", "about": "These values are gathered from the members' own records, and the series may have further members that aren't given here. A pair of members is compared in the methods that have both. The methods disagree on it if two put it in opposite orders, each by more than any stated margin, and it's otherwise too close to tell if one is within that margin. Signs are counted likewise. A percentage is null where the mean size is within the margin. Agreement between methods doesn't show that they're right.", "quantities": [{"quantity": "the binding energy against the free atoms or radicals, in eV, with the Fermi level at mid-gap in Si₀.₅Ge₀.₅", "methods_and_checks": ["Plane-wave PAW DFT, with waves that fade out about a cutoff of 510 eV and end at 561, the one k-point (¼, ¼, ¼) and 0.01 eV of Gaussian smearing. The meta-GGA r²SCAN and the screened hybrid HSE06 each relaxed all the atoms, at a fixed lattice. The learned potential PET-MAD proposed the forms. Each defect is in its lowest held charge, and a group such as OH is whole unless a note says otherwise. A layer's band edges are calculated apart, in the same functional on a k-mesh, and lined up by the potential at its inner atoms. They are the bulk material's, and lack a thin layer's confinement, though a monolayer's are those of the lone sheet. A crystal's have r²SCAN's shift from spin–orbit coupling, which nothing else has, and a glass's lie in the tails of its bands. Against 10 measured activation energies of H₂'s reaction with dangling bonds and of the H's loss, with zero-point terms, HSE06 was 0.35 eV off on average (16% of their size). That missed our marks, but beat predicting no change between like cases. The others' mean misses were: HISS 0.36 eV (17%), r²SCAN 0.39 eV (18%). At the Si and Ge of a channel, its barriers counted from H₂ in the gas were on average 0.33 eV too low (21%), and its energies to free an H atom 0.48 eV too high (18%). Some of the measured barriers count from H₂ dissolved in the oxide, which could move that first error by 0.1 eV (6%) either way. Those are all in Si, SiGe, SiC or SiO₂, and no other material's, passivant's or step's energy was checked. r²SCAN's anharmonic X–H stretches were on average 2.6% from 12 measured ones, some of them on free surfaces. That failed our check, as it did no better between like cases than predicting no change. Against 10 measured levels of dangling bonds at Si and SiC under SiO₂, HSE06 was 0.58 eV off on average (28% of the gap). That failed our check, as it did no better between like cases than predicting no change. On Si its +1/0 levels were on average 0.31 eV too low (28%), and its 0/−1 levels 0.13 eV too high (12%). On SiC those of a C adatom over a second-layer C, which may not be the measured centre, were 2.01 eV too high (62%). Against 46 measured levels of main-group defects in bulk crystals, placed in the middle of such stacks' channels, HSE06 gave a value for 43, and was 0.13 eV off on average (7% of the gap). That missed our marks, but beat predicting no change between like cases. Against 24 measured levels of transition metals placed likewise, HSE06 was 0.18 eV off on average (13% of the gap). That passed our check. Against 7 measured valence offsets of heterojunctions, HSE06 was 0.12 eV off on average (23% of their size). That missed our marks, but beat predicting no change between like cases. HSE06's isotropic hyperfine couplings were a median of 22% from 9 measured ones. That missed our marks, but beat predicting no change between like cases. For Si₀.₅Ge₀.₅ on Si(001), the HSE06 barrier for holes from Si₀.₅Ge₀.₅ into Si, as a mean over its interfaces, is 0.15 eV (42%) over one laboratory's measurement."], "members": [{"member": "H", "note": "At mid-gap HSE06 has the charge −1 when bare, and −1 with the passivant. Bare: In r²SCAN charge 0 lies 0.13 eV lower, by its relaxation alone, once the defect has moved to a site nearby, which isn't counted here.", "HSE06": 2.8, "HISS": 3.11, "r²SCAN": 2.81}, {"member": "2 H", "note": "At mid-gap HSE06 has the charge −1 when bare, and 0 with the passivant. Bare: In r²SCAN charge 0 lies 0.13 eV lower, by its relaxation alone, once the defect has moved to a site nearby, which isn't counted here. With the passivant: In charge −2 the atoms ended in different forms in HSE06 and r²SCAN, so part of their difference is one of structure.", "HSE06": 5.8, "HISS": 6.28, "r²SCAN": 5.8}, {"member": "3 H", "note": "At mid-gap HSE06 has the charge −1 when bare, and −1 with the passivant. Bare: In r²SCAN charge 0 lies 0.13 eV lower, by its relaxation alone, once the defect has moved to a site nearby, which isn't counted here.", "HSE06": 8.22, "HISS": 8.89, "r²SCAN": 8.33}, {"member": "4 H", "note": "At mid-gap HSE06 has the charge −1 when bare, and 0 with the passivant. Bare: In r²SCAN charge 0 lies 0.13 eV lower, by its relaxation alone, once the defect has moved to a site nearby, which isn't counted here.", "HSE06": 10.87, "HISS": 11.72, "r²SCAN": 10.95}], "agreement": {"margin": 0.05, "all methods": {"on_each_member's_sign": {"agree": 4, "disagree": 0}, "on_each_pair's_order": {"agree": 6, "disagree": 0}}, "HISS against HSE06": {"on_each_member's_sign": {"agree": 4, "disagree": 0}, "on_each_pair's_order": {"agree": 6, "disagree": 0}, "mean_difference": 0.578, "mean_absolute_difference_as_percent_of_the_mean_size": 8.3, "mean_absolute_difference_in_changes_between_members_as_percent_of_their_mean_size": 6.8}, "r²SCAN against HSE06": {"on_each_member's_sign": {"agree": 4, "disagree": 0}, "on_each_pair's_order": {"agree": 6, "disagree": 0}, "mean_difference": 0.05, "mean_absolute_difference_as_percent_of_the_mean_size": 0.7, "mean_absolute_difference_in_changes_between_members_as_percent_of_their_mean_size": 1.5}}}, {"quantity": "the energy that passivation takes up, in eV, with atoms exchanged with their elements and the Fermi level at mid-gap in Si₀.₅Ge₀.₅", "methods_and_checks": ["Plane-wave PAW DFT, with waves that fade out about a cutoff of 510 eV and end at 561, the one k-point (¼, ¼, ¼) and 0.01 eV of Gaussian smearing. The meta-GGA r²SCAN and the screened hybrid HSE06 each relaxed all the atoms, at a fixed lattice. The learned potential PET-MAD proposed the forms. Each defect is in its lowest held charge, and a group such as OH is whole unless a note says otherwise. A layer's band edges are calculated apart, in the same functional on a k-mesh, and lined up by the potential at its inner atoms. They are the bulk material's, and lack a thin layer's confinement, though a monolayer's are those of the lone sheet. A crystal's have r²SCAN's shift from spin–orbit coupling, which nothing else has, and a glass's lie in the tails of its bands. Against 10 measured activation energies of H₂'s reaction with dangling bonds and of the H's loss, with zero-point terms, HSE06 was 0.35 eV off on average (16% of their size). That missed our marks, but beat predicting no change between like cases. The others' mean misses were: HISS 0.36 eV (17%), r²SCAN 0.39 eV (18%). At the Si and Ge of a channel, its barriers counted from H₂ in the gas were on average 0.33 eV too low (21%), and its energies to free an H atom 0.48 eV too high (18%). Some of the measured barriers count from H₂ dissolved in the oxide, which could move that first error by 0.1 eV (6%) either way. Those are all in Si, SiGe, SiC or SiO₂, and no other material's, passivant's or step's energy was checked. r²SCAN's anharmonic X–H stretches were on average 2.6% from 12 measured ones, some of them on free surfaces. That failed our check, as it did no better between like cases than predicting no change. Against 10 measured levels of dangling bonds at Si and SiC under SiO₂, HSE06 was 0.58 eV off on average (28% of the gap). That failed our check, as it did no better between like cases than predicting no change. On Si its +1/0 levels were on average 0.31 eV too low (28%), and its 0/−1 levels 0.13 eV too high (12%). On SiC those of a C adatom over a second-layer C, which may not be the measured centre, were 2.01 eV too high (62%). Against 46 measured levels of main-group defects in bulk crystals, placed in the middle of such stacks' channels, HSE06 gave a value for 43, and was 0.13 eV off on average (7% of the gap). That missed our marks, but beat predicting no change between like cases. Against 24 measured levels of transition metals placed likewise, HSE06 was 0.18 eV off on average (13% of the gap). That passed our check. Against 7 measured valence offsets of heterojunctions, HSE06 was 0.12 eV off on average (23% of their size). That missed our marks, but beat predicting no change between like cases. HSE06's isotropic hyperfine couplings were a median of 22% from 9 measured ones. That missed our marks, but beat predicting no change between like cases. For Si₀.₅Ge₀.₅ on Si(001), the HSE06 barrier for holes from Si₀.₅Ge₀.₅ into Si, as a mean over its interfaces, is 0.15 eV (42%) over one laboratory's measurement."], "members": [{"member": "H", "note": "At mid-gap HSE06 has the charge −1 when bare, and −1 with the passivant. Bare: In r²SCAN charge 0 lies 0.13 eV lower, by its relaxation alone, once the defect has moved to a site nearby, which isn't counted here.", "HSE06": -0.53, "HISS": -0.85, "r²SCAN": -0.48}, {"member": "2 H", "note": "At mid-gap HSE06 has the charge −1 when bare, and 0 with the passivant. Bare: In r²SCAN charge 0 lies 0.13 eV lower, by its relaxation alone, once the defect has moved to a site nearby, which isn't counted here. With the passivant: In charge −2 the atoms ended in different forms in HSE06 and r²SCAN, so part of their difference is one of structure.", "HSE06": -1.27, "HISS": -1.76, "r²SCAN": -1.13}, {"member": "3 H", "note": "At mid-gap HSE06 has the charge −1 when bare, and −1 with the passivant. Bare: In r²SCAN charge 0 lies 0.13 eV lower, by its relaxation alone, once the defect has moved to a site nearby, which isn't counted here.", "HSE06": -1.42, "HISS": -2.1, "r²SCAN": -1.33}, {"member": "4 H", "note": "At mid-gap HSE06 has the charge −1 when bare, and 0 with the passivant. Bare: In r²SCAN charge 0 lies 0.13 eV lower, by its relaxation alone, once the defect has moved to a site nearby, which isn't counted here.", "HSE06": -1.81, "HISS": -2.68, "r²SCAN": -1.62}], "agreement": {"margin": 0.05, "all methods": {"on_each_member's_sign": {"agree": 4, "disagree": 0}, "on_each_pair's_order": {"agree": 6, "disagree": 0}}, "HISS against HSE06": {"on_each_member's_sign": {"agree": 4, "disagree": 0}, "on_each_pair's_order": {"agree": 6, "disagree": 0}, "mean_difference": -0.59, "mean_absolute_difference_as_percent_of_the_mean_size": 46.9, "mean_absolute_difference_in_changes_between_members_as_percent_of_their_mean_size": 46.1}, "r²SCAN against HSE06": {"on_each_member's_sign": {"agree": 4, "disagree": 0}, "on_each_pair's_order": {"agree": 6, "disagree": 0}, "mean_difference": 0.117, "mean_absolute_difference_as_percent_of_the_mean_size": 9.3, "mean_absolute_difference_in_changes_between_members_as_percent_of_their_mean_size": 11.8}}}, {"quantity": "the level +1/0 with the passivant, in eV over the valence edge of Si₀.₅Ge₀.₅", "methods_and_checks": ["Plane-wave PAW DFT, with waves that fade out about a cutoff of 510 eV and end at 561, the one k-point (¼, ¼, ¼) and 0.01 eV of Gaussian smearing. The meta-GGA r²SCAN and the screened hybrid HSE06 each relaxed all the atoms, at a fixed lattice. The learned potential PET-MAD proposed the forms. Each defect is in its lowest held charge, and a group such as OH is whole unless a note says otherwise. A layer's band edges are calculated apart, in the same functional on a k-mesh, and lined up by the potential at its inner atoms. They are the bulk material's, and lack a thin layer's confinement, though a monolayer's are those of the lone sheet. A crystal's have r²SCAN's shift from spin–orbit coupling, which nothing else has, and a glass's lie in the tails of its bands. Against 10 measured activation energies of H₂'s reaction with dangling bonds and of the H's loss, with zero-point terms, HSE06 was 0.35 eV off on average (16% of their size). That missed our marks, but beat predicting no change between like cases. The others' mean misses were: HISS 0.36 eV (17%), r²SCAN 0.39 eV (18%). At the Si and Ge of a channel, its barriers counted from H₂ in the gas were on average 0.33 eV too low (21%), and its energies to free an H atom 0.48 eV too high (18%). Some of the measured barriers count from H₂ dissolved in the oxide, which could move that first error by 0.1 eV (6%) either way. Those are all in Si, SiGe, SiC or SiO₂, and no other material's, passivant's or step's energy was checked. r²SCAN's anharmonic X–H stretches were on average 2.6% from 12 measured ones, some of them on free surfaces. That failed our check, as it did no better between like cases than predicting no change. Against 10 measured levels of dangling bonds at Si and SiC under SiO₂, HSE06 was 0.58 eV off on average (28% of the gap). That failed our check, as it did no better between like cases than predicting no change. On Si its +1/0 levels were on average 0.31 eV too low (28%), and its 0/−1 levels 0.13 eV too high (12%). On SiC those of a C adatom over a second-layer C, which may not be the measured centre, were 2.01 eV too high (62%). Against 46 measured levels of main-group defects in bulk crystals, placed in the middle of such stacks' channels, HSE06 gave a value for 43, and was 0.13 eV off on average (7% of the gap). That missed our marks, but beat predicting no change between like cases. Against 24 measured levels of transition metals placed likewise, HSE06 was 0.18 eV off on average (13% of the gap). That passed our check. Against 7 measured valence offsets of heterojunctions, HSE06 was 0.12 eV off on average (23% of their size). That missed our marks, but beat predicting no change between like cases. HSE06's isotropic hyperfine couplings were a median of 22% from 9 measured ones. That missed our marks, but beat predicting no change between like cases. For Si₀.₅Ge₀.₅ on Si(001), the HSE06 barrier for holes from Si₀.₅Ge₀.₅ into Si, as a mean over its interfaces, is 0.15 eV (42%) over one laboratory's measurement."], "members": [{"member": "H", "note": "Bare: In r²SCAN charge 0 lies 0.13 eV lower, by its relaxation alone, once the defect has moved to a site nearby, which isn't counted here.", "HSE06": -0.2, "HISS": -0.15, "TASK": -0.31, "r²SCAN": -0.3}, {"member": "3 H", "note": "Bare: In r²SCAN charge 0 lies 0.13 eV lower, by its relaxation alone, once the defect has moved to a site nearby, which isn't counted here.", "HSE06": -0.16, "HISS": -0.08, "TASK": -0.33, "r²SCAN": -0.31}], "agreement": {"margin": 0.05, "HISS against HSE06": {"on_each_member's_sign": {"agree": 2, "disagree": 0}, "on_each_pair's_order": {"agree": 0, "disagree": 0, "too_close_to_tell": 1}, "mean_difference": 0.065, "mean_absolute_difference_as_percent_of_the_mean_size": 36.1, "mean_absolute_difference_in_changes_between_members_as_percent_of_their_mean_size": null}, "TASK against HSE06": {"on_each_member's_sign": {"agree": 2, "disagree": 0}, "on_each_pair's_order": {"agree": 0, "disagree": 0, "too_close_to_tell": 1}, "mean_difference": -0.14, "mean_absolute_difference_as_percent_of_the_mean_size": 77.8, "mean_absolute_difference_in_changes_between_members_as_percent_of_their_mean_size": null}, "r²SCAN against HSE06": {"on_each_member's_sign": {"agree": 2, "disagree": 0}, "on_each_pair's_order": {"agree": 0, "disagree": 0, "too_close_to_tell": 1}, "mean_difference": -0.125, "mean_absolute_difference_as_percent_of_the_mean_size": 69.4, "mean_absolute_difference_in_changes_between_members_as_percent_of_their_mean_size": null}}}, {"quantity": "the level 0/−1 with the passivant, in eV over the valence edge of Si₀.₅Ge₀.₅", "methods_and_checks": ["Plane-wave PAW DFT, with waves that fade out about a cutoff of 510 eV and end at 561, the one k-point (¼, ¼, ¼) and 0.01 eV of Gaussian smearing. The meta-GGA r²SCAN and the screened hybrid HSE06 each relaxed all the atoms, at a fixed lattice. The learned potential PET-MAD proposed the forms. Each defect is in its lowest held charge, and a group such as OH is whole unless a note says otherwise. A layer's band edges are calculated apart, in the same functional on a k-mesh, and lined up by the potential at its inner atoms. They are the bulk material's, and lack a thin layer's confinement, though a monolayer's are those of the lone sheet. A crystal's have r²SCAN's shift from spin–orbit coupling, which nothing else has, and a glass's lie in the tails of its bands. Against 10 measured activation energies of H₂'s reaction with dangling bonds and of the H's loss, with zero-point terms, HSE06 was 0.35 eV off on average (16% of their size). That missed our marks, but beat predicting no change between like cases. The others' mean misses were: HISS 0.36 eV (17%), r²SCAN 0.39 eV (18%). At the Si and Ge of a channel, its barriers counted from H₂ in the gas were on average 0.33 eV too low (21%), and its energies to free an H atom 0.48 eV too high (18%). Some of the measured barriers count from H₂ dissolved in the oxide, which could move that first error by 0.1 eV (6%) either way. Those are all in Si, SiGe, SiC or SiO₂, and no other material's, passivant's or step's energy was checked. r²SCAN's anharmonic X–H stretches were on average 2.6% from 12 measured ones, some of them on free surfaces. That failed our check, as it did no better between like cases than predicting no change. Against 10 measured levels of dangling bonds at Si and SiC under SiO₂, HSE06 was 0.58 eV off on average (28% of the gap). That failed our check, as it did no better between like cases than predicting no change. On Si its +1/0 levels were on average 0.31 eV too low (28%), and its 0/−1 levels 0.13 eV too high (12%). On SiC those of a C adatom over a second-layer C, which may not be the measured centre, were 2.01 eV too high (62%). Against 46 measured levels of main-group defects in bulk crystals, placed in the middle of such stacks' channels, HSE06 gave a value for 43, and was 0.13 eV off on average (7% of the gap). That missed our marks, but beat predicting no change between like cases. Against 24 measured levels of transition metals placed likewise, HSE06 was 0.18 eV off on average (13% of the gap). That passed our check. Against 7 measured valence offsets of heterojunctions, HSE06 was 0.12 eV off on average (23% of their size). That missed our marks, but beat predicting no change between like cases. HSE06's isotropic hyperfine couplings were a median of 22% from 9 measured ones. That missed our marks, but beat predicting no change between like cases. For Si₀.₅Ge₀.₅ on Si(001), the HSE06 barrier for holes from Si₀.₅Ge₀.₅ into Si, as a mean over its interfaces, is 0.15 eV (42%) over one laboratory's measurement."], "members": [{"member": "H", "note": "Bare: In r²SCAN charge 0 lies 0.13 eV lower, by its relaxation alone, once the defect has moved to a site nearby, which isn't counted here.", "HSE06": 0.32, "HISS": 0.64, "TASK": 0.25, "r²SCAN": 0.14}, {"member": "2 H", "note": "Bare: In r²SCAN charge 0 lies 0.13 eV lower, by its relaxation alone, once the defect has moved to a site nearby, which isn't counted here. With the passivant: In charge −2 the atoms ended in different forms in HSE06 and r²SCAN, so part of their difference is one of structure.", "HSE06": 0.44, "HISS": 0.6, "TASK": 0.32, "r²SCAN": 0.2}, {"member": "3 H", "note": "Bare: In r²SCAN charge 0 lies 0.13 eV lower, by its relaxation alone, once the defect has moved to a site nearby, which isn't counted here.", "HSE06": 0.31, "HISS": 0.55, "TASK": 0.26, "r²SCAN": 0.11}], "agreement": {"margin": 0.05, "HISS against HSE06": {"on_each_member's_sign": {"agree": 3, "disagree": 0}, "on_each_pair's_order": {"agree": 0, "disagree": 0, "too_close_to_tell": 3}, "mean_difference": 0.24, "mean_absolute_difference_as_percent_of_the_mean_size": 67.3, "mean_absolute_difference_in_changes_between_members_as_percent_of_their_mean_size": 123.1}, "TASK against HSE06": {"on_each_member's_sign": {"agree": 3, "disagree": 0}, "on_each_pair's_order": {"agree": 2, "disagree": 0, "too_close_to_tell": 1}, "mean_difference": -0.08, "mean_absolute_difference_as_percent_of_the_mean_size": 22.4, "mean_absolute_difference_in_changes_between_members_as_percent_of_their_mean_size": 53.8}, "r²SCAN against HSE06": {"on_each_member's_sign": {"agree": 3, "disagree": 0}, "on_each_pair's_order": {"agree": 2, "disagree": 0, "too_close_to_tell": 1}, "mean_difference": -0.207, "mean_absolute_difference_as_percent_of_the_mean_size": 57.9, "mean_absolute_difference_in_changes_between_members_as_percent_of_their_mean_size": 46.2}}}, {"quantity": "the level −1/−2 with the passivant, in eV over the valence edge of Si₀.₅Ge₀.₅", "methods_and_checks": ["Plane-wave PAW DFT, with waves that fade out about a cutoff of 510 eV and end at 561, the one k-point (¼, ¼, ¼) and 0.01 eV of Gaussian smearing. The meta-GGA r²SCAN and the screened hybrid HSE06 each relaxed all the atoms, at a fixed lattice. The learned potential PET-MAD proposed the forms. Each defect is in its lowest held charge, and a group such as OH is whole unless a note says otherwise. A layer's band edges are calculated apart, in the same functional on a k-mesh, and lined up by the potential at its inner atoms. They are the bulk material's, and lack a thin layer's confinement, though a monolayer's are those of the lone sheet. A crystal's have r²SCAN's shift from spin–orbit coupling, which nothing else has, and a glass's lie in the tails of its bands. Against 10 measured activation energies of H₂'s reaction with dangling bonds and of the H's loss, with zero-point terms, HSE06 was 0.35 eV off on average (16% of their size). That missed our marks, but beat predicting no change between like cases. The others' mean misses were: HISS 0.36 eV (17%), r²SCAN 0.39 eV (18%). At the Si and Ge of a channel, its barriers counted from H₂ in the gas were on average 0.33 eV too low (21%), and its energies to free an H atom 0.48 eV too high (18%). Some of the measured barriers count from H₂ dissolved in the oxide, which could move that first error by 0.1 eV (6%) either way. Those are all in Si, SiGe, SiC or SiO₂, and no other material's, passivant's or step's energy was checked. r²SCAN's anharmonic X–H stretches were on average 2.6% from 12 measured ones, some of them on free surfaces. That failed our check, as it did no better between like cases than predicting no change. Against 10 measured levels of dangling bonds at Si and SiC under SiO₂, HSE06 was 0.58 eV off on average (28% of the gap). That failed our check, as it did no better between like cases than predicting no change. On Si its +1/0 levels were on average 0.31 eV too low (28%), and its 0/−1 levels 0.13 eV too high (12%). On SiC those of a C adatom over a second-layer C, which may not be the measured centre, were 2.01 eV too high (62%). Against 46 measured levels of main-group defects in bulk crystals, placed in the middle of such stacks' channels, HSE06 gave a value for 43, and was 0.13 eV off on average (7% of the gap). That missed our marks, but beat predicting no change between like cases. Against 24 measured levels of transition metals placed likewise, HSE06 was 0.18 eV off on average (13% of the gap). That passed our check. Against 7 measured valence offsets of heterojunctions, HSE06 was 0.12 eV off on average (23% of their size). That missed our marks, but beat predicting no change between like cases. HSE06's isotropic hyperfine couplings were a median of 22% from 9 measured ones. That missed our marks, but beat predicting no change between like cases. For Si₀.₅Ge₀.₅ on Si(001), the HSE06 barrier for holes from Si₀.₅Ge₀.₅ into Si, as a mean over its interfaces, is 0.15 eV (42%) over one laboratory's measurement."], "members": [{"member": "H", "note": "Bare: In r²SCAN charge 0 lies 0.13 eV lower, by its relaxation alone, once the defect has moved to a site nearby, which isn't counted here.", "HSE06": 0.67, "HISS": 0.85, "TASK": 0.6, "r²SCAN": 0.42}, {"member": "2 H", "note": "Bare: In r²SCAN charge 0 lies 0.13 eV lower, by its relaxation alone, once the defect has moved to a site nearby, which isn't counted here. With the passivant: In charge −2 the atoms ended in different forms in HSE06 and r²SCAN, so part of their difference is one of structure.", "HSE06": 0.75, "HISS": 0.99, "TASK": 0.71, "r²SCAN": 0.91}], "agreement": {"margin": 0.05, "HISS against HSE06": {"on_each_member's_sign": {"agree": 2, "disagree": 0}, "on_each_pair's_order": {"agree": 1, "disagree": 0}, "mean_difference": 0.21, "mean_absolute_difference_as_percent_of_the_mean_size": 29.6, "mean_absolute_difference_in_changes_between_members_as_percent_of_their_mean_size": 75.0}, "TASK against HSE06": {"on_each_member's_sign": {"agree": 2, "disagree": 0}, "on_each_pair's_order": {"agree": 1, "disagree": 0}, "mean_difference": -0.055, "mean_absolute_difference_as_percent_of_the_mean_size": 7.7, "mean_absolute_difference_in_changes_between_members_as_percent_of_their_mean_size": 37.5}, "r²SCAN against HSE06": {"on_each_member's_sign": {"agree": 2, "disagree": 0}, "on_each_pair's_order": {"agree": 1, "disagree": 0}, "mean_difference": -0.045, "mean_absolute_difference_as_percent_of_the_mean_size": 28.9, "mean_absolute_difference_in_changes_between_members_as_percent_of_their_mean_size": 512.5}}}]}